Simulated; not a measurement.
{"formula": "MnAlCm3S7", "space_group": "P6_3", "property": "refractive index and optical absorption", "method": {"name": "r²SCAN by independent particles, moved to HSE06's gap, without excitons, local fields, phonons or spin–orbit coupling", "program": "dft", "known_error": "We have no test on magnets, and in our tests on 54 other crystals with direct gaps over 1.2 eV, it missed the refractive index measured below the gap by 3% on average."}, "notes": ["In a magnet one shift for all transitions is crude, and those within an ion's own shell, which colour many such crystals, are missing. If p, d or f levels of Cm form a band edge, spin–orbit coupling mixes them, which can brighten a weak or forbidden transition, though not one that parity forbids. r²SCAN misplaces the f levels of Cm, so the transitions from or to them are unreliable.", "The onsets share the error of HSE06's gap. We have no test on such magnets, and in our tests on four magnetic dioxides of actinides HSE06 missed the measured gap by 0.3 eV on average.", "The remaining notes are on the crystal's structure and ground state.", "Nearly all the compounds of Cm from which the hull is built are copies of like elements' compounds, so a missing competing phase is likelier than usual.", "r²SCAN can choose the wrong magnetic order, or give one to a crystal that really has none."], "caution": "Some of these results are doubtful; see the notes after them.", "structure": {"cell": {"a": 9.846, "c": 6.174}, "sites": [["Mn", "2a", 0, 0, 0], ["Al", "2b", "1/3", "2/3", 0.108], ["Cm", "6c", 0.1508, 0.3785, 0.6855], ["S", "2b", "1/3", "2/3", 0.4693], ["S", "6c", 0.0949, 0.5732, 0.9577], ["S", "6c", 0.1, 0.2392, 0.2637]], "relaxed_in": "r²SCAN", "starting_structure": "a guess, made by putting other elements into another crystal's structure, with its cell estimated from like compounds, by learned potentials and a fit to DFT's volumes"}, "values": {"refractive_index_at_long_wavelengths": 2.53, "electronic_permittivity": 6.42, "refractive_index_at_589_nm": 2.68, "refractive_index_at_589_nm_by_polarisation": {"across c": 2.67, "along c": 2.69}, "birefringence_at_long_wavelengths": 0.005, "birefringence_at_589_nm": 0.015, "abbe_number": 12, "onset_of_direct_absorption_at_1_per_μm_eV": 2.94, "onset_above_band_gap_eV": 0.07, "onset_of_direct_absorption_at_10_per_μm_eV": 3.27, "direct_absorption_at_589_nm_per_μm": 0, "efficiency_of_an_ideal_solar_cell_0.5_μm_thick_by_direct_absorption_percent": 5.1}, "ground_state": {"method": "r²SCAN", "program": "dft", "energy_above_hull_meV_per_atom": 0, "magnetic_order": "antiferromagnetic"}, "notes_on_the_results": {"notes": ["Every transition is moved up by 1.08 eV, which makes the least direct gap 2.94 eV, as in HSE06. The band gap in HSE06 is 2.88 eV, and without phonons nothing is absorbed between the two.", "The transition across r²SCAN's least direct gap is weak: its Kane energy 2|p|²/m is 0.09 eV, as a mean over polarisations (0.06 across c and 0.14 along c). Several states lie at each end, and the Kane energy is summed over those at one end. The first transition at that point whose mean Kane energy is 1 eV or more lies 1.20 eV higher.", "The polarisations' onsets lie close together: their spread, from where one reaches 1 per μm to where all do, is 0.02 eV.", "Up to 10 eV, the mean ε₂, smoothed by 0.1 eV, has peaks of 2.5 at 3.5 eV and 9.1 at 7.0 eV.", "Sunlight (AM1.5G) offers 2.6 mA/cm² above the band gap of 2.88 eV, of which a film 500 nm thick on a mirror, with no reflection at its front, absorbs 2.1 by direct transitions. With only the radiative loss of a perfect absorber with that gap, a film's efficiency would be 5.1%.", "The order of its spins splits polarisations that the given structure makes alike, so the spread of the onsets is unsure, and the birefringence may owe something to that order.", "The remaining notes are on the crystal's structure and ground state.", "Without a U, the gap in r²SCAN of a compound with moments on an open d shell can be several times too narrow."]}, "run_times": {"this_property": ["HSE06 single point with band energies (48 atoms, 6 k-points, bands at 9 k-points, spin-polarised): 44 min on 32 vCPUs (Intel Xeon).", "r²SCAN single point with independent-particle optics (48 atoms, 40 k-points, 358 empty bands, k·p interpolation between the k-points, spin-polarised): 2.4 h on 32 vCPUs (Intel Xeon).", "r²SCAN single point with independent-particle optics (48 atoms, 40 k-points, 1 k-point for the optics, 242 empty bands, spin-polarised): 7.2 min on 16 vCPUs (Intel Xeon).", "Together these used 102 vCPU-hours."]}}